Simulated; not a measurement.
{"formula": "Ac3SiSe2", "space_group": "Immm", "property": "plasma frequency and Fermi velocity", "method": {"name": "r²SCAN+rVV10", "program": "The DFT code and BoltzTraP2 26.3.1", "known_error": "In our tests on 28 metals, its plasma frequencies missed the measured ones by 13% in the median and were mostly too high, most of all in the magnets Fe and FeSn, at 1.7 and 2.6 times the measured."}, "notes": ["BoltzTraP2 interpolated the bands from 192 irreducible k-points. The sums over the Fermi surface are at 300 K, without spin–orbit coupling. The plasma frequency is Drude's, unscreened. All electrons are taken to have one mean free path λ, which isn't calculated. Correlations that make electrons heavier are left out."], "values": {"plasma_frequency_eV": 3.41, "rms_fermi_velocity_1e5_m_per_s": 6.83, "resistivity_times_mean_free_path_1e-16_ohm_m2": 29.5, "lowest_plasma_frequency_eV": 3.12, "highest_plasma_frequency_eV": 3.64, "resistivity_times_mean_free_path_along_best_axis_1e-16_ohm_m2": 26.9, "resistivity_times_mean_free_path_along_worst_axis_1e-16_ohm_m2": 33.5}, "structure": {"cell": {"a": 4.531, "b": 6.357, "c": 13.543}, "sites": [["Ac", "2a", 0, 0, 0], ["Ac", "4i", 0, 0, 0.3404], ["Si", "2d", 0.5, 0, 0.5], ["Se", "4j", 0.5, 0, 0.1677]], "relaxed_in": "r²SCAN+rVV10", "starting_structure": "a calculated one from the Alexandria database"}, "ground_state": {"method": "r²SCAN+rVV10", "program": "dft", "energy_above_hull_meV_per_atom": 0, "magnetic_order": "none"}, "notes_on_the_results": {"notes": ["The plasma frequency is 3.64 eV along b, 3.45 along c and 3.12 along a, with a root mean square of 3.41. On their own k-mesh, these sums have 0.31 states per eV and atom at the Fermi level.", "The resistivity times λ is 26.9 × 10⁻¹⁶ Ω m² along b, 28.8 along c and 33.5 along a, with a harmonic mean of 29.5."]}, "run_times": {"this_property": ["r²SCAN+rVV10 single point with band energies (6 atoms, 240 k-points, bands at 77 k-points): 84 s on 4 vCPUs (Intel Xeon).", "r²SCAN+rVV10 single point with band energies, 2 runs (6 atoms, 240 k-points): 23 s (bands at 192 k-points) and 36 s (bands at 320 k-points) on 16 vCPUs (Intel Xeon).", "BoltzTraP2, band interpolation and Boltzmann transport, 2 runs (6 atoms, 3 bands): 3 s (77 irreducible k-points) and 3 s (192 irreducible k-points) on 4 vCPUs (AMD EPYC).", "Together these used 22 vCPU-minutes."]}}